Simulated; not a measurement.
{"series": "Decomposition of Al(C2H5)2(L) in the gas", "what_changes": "the ligand L", "about": "These values are gathered from the members' own records, and the series may have further members that aren't given here. A pair of members is compared in the methods that have both. The methods disagree on it if two put it in opposite orders, each by more than any stated margin, and it's otherwise too close to tell if one is within that margin. Signs are counted likewise. A percentage is null where the mean size is within the margin. Agreement between methods doesn't show that they're right.", "quantities": [{"quantity": "log10 of the forward rate per second of the first step of decomposition, or of a ceiling on it, at 300 °C", "methods_and_checks": ["Single points in Gaussian bases in the DFT code, on PBE0-D3(BJ) structures, for the single steps that a search with the learned potential OrbMol-v2 found likeliest. Saddles have transition-state theory's rates, and bonds that break without one a ceiling, from rejoining at every collision. The rates are for 10 Pa of the vapour in 100 Pa of N2, and are forward ones alone, so less is lost where the products rejoin. Surfaces, chains and routes of several steps aren't counted, and can be far faster. Against 5 measured rates of silanes' and aluminium alkyls' eliminations at high pressure, the rates were off by a mean factor of 18.1 in ωB97M-V, 19.8 in PBE0-D3(BJ) and 86.0 in r²SCAN-D4. As free-energy barriers, in ωB97M-V, 8 differences between them of over 0.2 eV (0.68 on average) were 29% off, and 100% had the right sign. So ωB97M-V missed our pass mark (tenfold, with differences under 50% off and 85% right in sign). No transition metal's rate was checked, nor the slowing at low pressure."], "members": [{"member": "Al(C2H5)2(CH3)", "note": "In ωB97M-V at 300 °C the fastest is Al(C2H5)2(CH3) → AlH(C2H5)(CH3) + C2H4, which has the rate of its saddle. It's for single molecules, with no oligomer counted.", "ωB97M-V": 0.6, "PBE0-D3(BJ)": 1.2, "r²SCAN-D4": 2.3, "ωB97M(2)": 0.2, "CCSD(T)": 0.4}, {"member": "Al(C2H5)2(CH3O)", "note": "In ωB97M-V at 300 °C the fastest is Al(C2H5)2(CH3O) → AlH(C2H5)(CH3O) + C2H4, which has the rate of its saddle. It's for single molecules, with no oligomer counted.", "ωB97M-V": -1.4, "PBE0-D3(BJ)": -0.7, "r²SCAN-D4": 0.3, "ωB97M(2)": -1.9, "CCSD(T)": -1.6}, {"member": "Al(C2H5)2(EtCp)", "note": "In ωB97M-V at 300 °C the fastest is Al(C2H5)2(EtCp) → AlH(C2H5)(EtCp) + C2H4, which has the rate of its saddle. It's for single molecules, with no oligomer counted.", "ωB97M-V": -2.2, "PBE0-D3(BJ)": -1.4, "r²SCAN-D4": -0.2, "ωB97M(2)": -2.4, "CCSD(T)": -2.1}, {"member": "Al(C2H5)2(MeCp)", "note": "In ωB97M-V at 300 °C the fastest is Al(C2H5)2(MeCp) → AlH(C2H5)(MeCp) + C2H4, which has the rate of its saddle. It's for single molecules, with no oligomer counted.", "ωB97M-V": -2.2, "PBE0-D3(BJ)": -1.4, "r²SCAN-D4": -0.2, "ωB97M(2)": -2.4, "CCSD(T)": -2.1}, {"member": "Al(C2H5)2(acac)", "note": "In ωB97M-V at 300 °C the fastest is Al(C2H5)2(acac) → AlH(C2H5)(acac) + C2H4, which has the rate of its saddle. It's for single molecules, with no oligomer counted.", "ωB97M-V": -7.4, "PBE0-D3(BJ)": -6.4, "r²SCAN-D4": -5.4, "ωB97M(2)": -7.8, "CCSD(T)": -7.1}, {"member": "Al(C2H5)2(dmap)", "note": "In ωB97M-V at 300 °C the fastest is Al(C2H5)2(dmap) → AlH(C2H5)(dmap) + C2H4, which has the rate of its saddle. It's for single molecules, with no oligomer counted.", "ωB97M-V": -5.9, "PBE0-D3(BJ)": -5.3, "r²SCAN-D4": -4.2, "ωB97M(2)": -6.4, "CCSD(T)": -6.3}, {"member": "Al(C2H5)2(hfac)", "note": "In ωB97M-V at 300 °C the fastest is Al(C2H5)2(hfac) → Al(C2H5)(hfac) + C2H5, which has only a ceiling. It's for single molecules, with no oligomer counted. Its own record has doubts.", "ωB97M-V": -1.4, "PBE0-D3(BJ)": -0.2, "r²SCAN-D4": 0.9, "ωB97M(2)": -2.0}, {"member": "Al(C2H5)2Br", "note": "In ωB97M-V at 300 °C the fastest is Al(C2H5)2Br → AlH(C2H5)Br + C2H4, which has the rate of its saddle. It's for single molecules, with no oligomer counted.", "ωB97M-V": 0.0, "PBE0-D3(BJ)": 0.6, "r²SCAN-D4": 1.6, "ωB97M(2)": -0.5, "CCSD(T)": -0.2}, {"member": "Al(C2H5)2Cl", "note": "In ωB97M-V at 300 °C the fastest is Al(C2H5)2Cl → AlH(C2H5)Cl + C2H4, which has the rate of its saddle. It's for single molecules, with no oligomer counted.", "ωB97M-V": -0.1, "PBE0-D3(BJ)": 0.5, "r²SCAN-D4": 1.6, "ωB97M(2)": -0.6, "CCSD(T)": -0.4}, {"member": "Al(C2H5)2Cp", "note": "In ωB97M-V at 300 °C the fastest is Al(C2H5)2Cp → AlH(C2H5)Cp + C2H4, which has the rate of its saddle. It's for single molecules, with no oligomer counted.", "ωB97M-V": -2.2, "PBE0-D3(BJ)": -1.5, "r²SCAN-D4": -0.4, "ωB97M(2)": -2.5, "CCSD(T)": -2.2}, {"member": "Al(C2H5)2F", "note": "In ωB97M-V at 300 °C the fastest is Al(C2H5)2F → AlH(C2H5)F + C2H4, which has the rate of its saddle. It's for single molecules, with no oligomer counted.", "ωB97M-V": -0.8, "PBE0-D3(BJ)": -0.1, "r²SCAN-D4": 1.0, "ωB97M(2)": -1.3, "CCSD(T)": -1.0}, {"member": "Al(C2H5)2I", "note": "In ωB97M-V at 300 °C the fastest is Al(C2H5)2I → AlH(C2H5)I + C2H4, which has the rate of its saddle. It's for single molecules, with no oligomer counted.", "ωB97M-V": 0.1, "PBE0-D3(BJ)": 0.7, "r²SCAN-D4": 1.7, "ωB97M(2)": -0.3, "CCSD(T)": -0.1}, {"member": "Al(CH2CHCH2)(C2H5)2", "note": "In ωB97M-V at 300 °C the fastest is Al(CH2CHCH2)(C2H5)2 → AlH(CH2CHCH2)(C2H5) + C2H4, which has only a ceiling. It's for single molecules, with no oligomer counted. Its own record has doubts.", "ωB97M-V": 0.4, "PBE0-D3(BJ)": 0.5, "r²SCAN-D4": 1.1, "ωB97M(2)": 0.2, "CCSD(T)": 0.5}, {"member": "Al(CH3CH(CH3)O)(C2H5)2", "note": "In ωB97M-V at 300 °C the fastest is Al(CH3CH(CH3)O)(C2H5)2 → AlH(CH3CH(CH3)O)(C2H5) + C2H4, which has the rate of its saddle. It's for single molecules, with no oligomer counted.", "ωB97M-V": -1.2, "PBE0-D3(BJ)": -0.6, "r²SCAN-D4": 0.6, "ωB97M(2)": -1.7, "CCSD(T)": -1.5}, {"member": "Al(Me-amd)(C2H5)2", "note": "In ωB97M-V at 300 °C the fastest is Al(Me-amd)(C2H5)2 → AlH(Me-amd)(C2H5) + C2H4, which has the rate of its saddle. It's for single molecules, with no oligomer counted. Its own record has doubts.", "ωB97M-V": -5.6, "PBE0-D3(BJ)": -5.0, "r²SCAN-D4": -4.1, "ωB97M(2)": -6.0, "CCSD(T)": -5.8}, {"member": "Al(N(CH3)2)(C2H5)2", "note": "In ωB97M-V at 300 °C the fastest is Al(N(CH3)2)(C2H5)2 → AlH(N(CH3)2)(C2H5) + C2H4, which has the rate of its saddle. It's for single molecules, with no oligomer counted.", "ωB97M-V": -1.7, "PBE0-D3(BJ)": -1.1, "r²SCAN-D4": -0.1, "ωB97M(2)": -2.1, "CCSD(T)": -1.9}, {"member": "Al(iPr-amd)(C2H5)2", "note": "In ωB97M-V at 300 °C the fastest is Al(iPr-amd)(C2H5)2 → AlH(iPr-amd)(C2H5) + C2H4, which has the rate of its saddle. It's for single molecules, with no oligomer counted.", "ωB97M-V": -7.0, "PBE0-D3(BJ)": -6.5, "r²SCAN-D4": -5.4, "ωB97M(2)": -7.4}], "agreement": {"margin": 0.5, "all methods": {"on_each_member's_sign": {"agree": 4, "disagree": 4, "too_close_to_tell": 9}, "on_each_pair's_order": {"agree": 104, "disagree": 1, "too_close_to_tell": 31}}, "PBE0-D3(BJ) against ωB97M-V": {"on_each_member's_sign": {"agree": 11, "disagree": 0, "too_close_to_tell": 6}, "on_each_pair's_order": {"agree": 112, "disagree": 0, "too_close_to_tell": 24}, "mean_difference": 0.665, "mean_absolute_difference_as_percent_of_the_mean_size": 28.1, "mean_absolute_difference_in_changes_between_members_as_percent_of_their_mean_size": 7.9}, "r²SCAN-D4 against ωB97M-V": {"on_each_member's_sign": {"agree": 5, "disagree": 3, "too_close_to_tell": 9}, "on_each_pair's_order": {"agree": 107, "disagree": 0, "too_close_to_tell": 29}, "mean_difference": 1.71, "mean_absolute_difference_as_percent_of_the_mean_size": 72.4, "mean_absolute_difference_in_changes_between_members_as_percent_of_their_mean_size": 11.5}, "ωB97M(2) against ωB97M-V": {"on_each_member's_sign": {"agree": 12, "disagree": 0, "too_close_to_tell": 5}, "on_each_pair's_order": {"agree": 108, "disagree": 0, "too_close_to_tell": 28}, "mean_difference": -0.406, "mean_absolute_difference_as_percent_of_the_mean_size": 17.2, "mean_absolute_difference_in_changes_between_members_as_percent_of_their_mean_size": 4.6}, "CCSD(T) against ωB97M-V": {"on_each_member's_sign": {"agree": 10, "disagree": 0, "too_close_to_tell": 5}, "on_each_pair's_order": {"agree": 84, "disagree": 0, "too_close_to_tell": 21}, "mean_difference": -0.12, "mean_absolute_difference_as_percent_of_the_mean_size": 9.4, "mean_absolute_difference_in_changes_between_members_as_percent_of_their_mean_size": 7.9}}}]}